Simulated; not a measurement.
{"formula": "NiIr4Ga5", "space_group": "P4/mmm", "property": "optical response and colour of a metal", "method": {"name": "r²SCAN", "program": "dft", "known_error": "In our tests on 21 metals, its reflectance near 633 nm missed the measured one by 4 percentage points in the median, but by 19 to 28 in copper, TiN and AuAl₂, and in an earlier test by 38 in VN."}, "notes": ["The spectrum is that of independent particles, without local fields or spin–orbit coupling. The free electrons' damping isn't calculated, but taken as 0.1 eV. The transitions between bands are smeared by 0.1 eV, and their lifetimes, which would smooth peaks and dips, are left out.", "A reflectance is a flat surface's at normal incidence, and the colour is that of its mirror reflection in daylight. They and ε are means over polarisations. The film is free-standing and has that mean ε, and the sunlight is AM1.5G. The sphere is far smaller than the wavelength, and a value for a range is a mean over photon energy.", "The lowest plasmon is taken as the first energy at which ε₁ rises through zero with an ε₂ under 2, or under 5 if that zero is sharp. The strongest peak of energy loss can lie far higher. Over 8 eV ε₁ often grazes zero, so the plasmon can be many eV wide, and another zero could have counted. Its energy hasn't been tested against measurement."], "values": {"unscreened_plasma_energy_of_free_electrons_eV": 4.31, "least_unscreened_plasma_energy_over_polarisations_eV": 3.93, "polarisation_of_plasmon_and_onset": "across c", "lowest_plasmon_eV": 20.06, "interband_onset_eV": null, "reflectance_percent": {"450 nm": 43, "550 nm": 45, "633 nm": 50, "650 nm": 51}, "permittivity_at_633_nm": {"ε1": -0.48, "ε2": 15}, "interband_ε2": {"0.5 eV": 46, "0.75 eV": 40, "1 eV": 33, "1.25 eV": 26, "1.5 eV": 23, "2 eV": 15, "3 eV": 13, "5 eV": 7.6}, "plasmonic_quality_−ε1/ε2_at_633_nm": 0.03, "colour_CIELAB": {"L*": 73, "a*": 3, "b*": 3, "C*": 4}, "sunlight_absorbed_by_an_opaque_piece_percent": 44, "daylight_through_a_10_nm_film_percent": 32, "width_of_hyperbolic_range_eV": 0.0, "absorption_of_a_small_sphere_in_water_um2_per_um3": {"400 to 700 nm": 16, "700 to 1350 nm": 5.9}, "mean_interband_ε2_from_800_to_2500_nm": 33}, "structure": {"cell": {"a": 2.987, "c": 15.108}, "sites": [["Ni", "1a", 0, 0, 0], ["Ir", "2g", 0, 0, 0.1945], ["Ir", "2g", 0, 0, 0.3986], ["Ga", "1d", 0.5, 0.5, 0.5], ["Ga", "2h", 0.5, 0.5, 0.0896], ["Ga", "2h", 0.5, 0.5, 0.2953]], "relaxed_in": "r²SCAN", "starting_structure": "a calculated one from the Alexandria database"}, "ground_state": {"method": "r²SCAN", "program": "dft", "energy_above_hull_meV_per_atom": 26, "magnetic_order": "none"}, "notes_on_the_results": {"notes": ["The free electrons' plasma energy is 4.31 eV (4.5 across c and 3.9 along c). The plasmon is given for light polarised across c, where the crystal conducts best. That polarisation's ε₁ first rises through zero at 1.96 eV, but with an ε₂ of 15 that is too damped to count as a plasmon. The lowest zero that is sharp, or has little loss, is the plasmon at 20.06 eV.", "Up to 8 eV, the mean ε₂ of the transitions between bands has a local peak of 13 at 7.2 eV. For light polarised across c, the ε₂ of the transitions between bands is already over 1 at 0.3 eV, the lowest energy that is looked at, so no onset is given. A clear window, in which it stays under 1 just above the plasmon, is looked for only where the plasmon lies under 5 eV.", "The absorption of a small sphere of it in water has no strong, clear peak between 0.5 and 5 eV, but rises to 50 μm² per μm³ by 5 eV. The sphere's plasmon needs ε₁ near −3.5 and a small ε₂.", "From 6.93 eV to 7.29 eV, ε₁ is negative for one polarisation and positive for another, and that is the widest of several such stretches. But to count as hyperbolic it has to be larger in size than ε₂ in both, and no such range is 0.05 eV wide. Within that stretch it comes nearest at 7.24 eV, where ε is 0.91 + 14i across c and −0.61 + 11i along c."]}, "run_times": {"this_property": ["r²SCAN single point with independent-particle optics (10 atoms, 400 k-points, 144 bands, k·p interpolation between the k-points): 2.3 min on 4 vCPUs (AMD EPYC)."]}}